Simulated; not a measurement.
{"material": "amorphous InGaZnO₄", "nominal_atomic_percent": {"Ga": 14.29, "In": 14.29, "O": 57.14, "Zn": 14.29}, "how_its_cells_were_made": "The learned potential PET-MAD-S 1.6 cooled 6 melts of about 98 atoms (starting temperature 3200 to 3600 K) at 70 to 230 K/ps, with its pressure corrected to DFT's, to 45% of their starting temperature, and then to 300 K in a few ps. VASP, in r²SCAN+rVV10 without spin, then relaxed each glass's atoms and volume at 0 K. Springs kept the hot anions from pairing. So fast a quench leaves more disorder than a real glass has, and the composition may really crystallise or unmix.", "cell": "Number 2 of 6. One cell's values scatter about the glass's.", "atoms_in_the_cell": {"Ga": 14, "In": 14, "O": 56, "Zn": 14}, "structure": {"method": "A learned potential's quench, last relaxed in r²SCAN+rVV10 by our DFT code.", "cubic_cell_side_angstrom": 10.675, "positions_angstrom": {"Ga": [[3.03, 10.14, 9.64], [1.69, 7.55, 7.85], [5.1, 6.77, 8.07], [6.47, 9.67, 8.51], [4.04, 1.97, 5.79], [1.64, 0.05, 1.93], [3.77, 2.07, 8.7], [1.64, 6.29, 5.02], [5.08, 8.05, 0.44], [4.53, 1.79, 2.69], [9.75, 5.2, 3.23], [6.73, 3.71, 2.1], [3.17, 4.61, 6.97], [1.04, 1.13, 6.95]], "In": [[8.37, 1.5, 9.73], [1.56, 3.08, 4.22], [8.19, 6.59, 8.25], [2.41, 6.58, 2.01], [4.69, 4.85, 3.98], [6.87, 0.9, 5.39], [4.67, 4.57, 0.09], [0.54, 3.97, 8.25], [4.42, 9.56, 3.33], [9.48, 9.43, 7.62], [7.58, 10.13, 2.39], [10.18, 8.09, 2.67], [7.28, 8.2, 5.42], [9.59, 2.12, 2.41]], "O": [[10.44, 2.45, 7.18], [0.15, 10.35, 6.22], [3.46, 6.36, 7.38], [2.75, 4.92, 0.76], [8.86, 7.59, 6.62], [2.56, 3.42, 8.2], [6.26, 9.57, 4.3], [5.04, 1.29, 4.47], [5.63, 8.42, 7.32], [7.42, 2.79, 6.32], [1.7, 9.95, 0.26], [8.82, 9.0, 3.99], [5.42, 2.71, 1.23], [7.81, 8.52, 9.14], [9.17, 4.61, 4.86], [5.71, 5.31, 1.83], [9.91, 0.25, 9.19], [0.78, 7.36, 1.05], [3.68, 1.15, 10.28], [6.65, 8.19, 1.43], [3.16, 0.51, 2.73], [4.9, 9.45, 9.93], [5.04, 3.46, 9.04], [6.41, 6.37, 4.59], [3.39, 9.36, 5.09], [8.15, 3.48, 9.19], [4.48, 0.97, 7.3], [8.77, 6.49, 2.37], [2.86, 8.92, 8.25], [3.4, 3.26, 3.24], [6.36, 3.6, 3.86], [2.24, 1.69, 5.66], [5.62, 0.18, 2.01], [0.98, 5.91, 8.52], [1.23, 7.68, 6.08], [4.44, 3.81, 5.94], [8.21, 1.0, 3.8], [7.59, 10.19, 6.85], [0.12, 3.38, 10.21], [3.17, 6.24, 3.95], [6.58, 0.67, 9.25], [0.53, 6.47, 3.58], [3.85, 8.11, 1.82], [6.52, 5.61, 7.55], [1.91, 0.87, 8.55], [1.63, 4.61, 5.8], [0.15, 8.32, 8.82], [8.99, 6.17, 10.09], [0.76, 9.76, 3.27], [0.37, 3.96, 2.65], [8.29, 1.16, 1.1], [5.07, 6.57, 9.94], [10.52, 1.9, 4.32], [0.76, 1.59, 1.35], [9.24, 9.2, 1.13], [8.52, 3.88, 1.82]], "Zn": [[7.27, 4.65, 5.27], [0.73, 1.36, 10.03], [10.56, 9.43, 10.42], [4.04, 9.57, 6.82], [5.51, 0.76, 0.19], [9.02, 4.32, 10.67], [8.19, 7.77, 0.32], [6.87, 6.69, 2.7], [9.85, 10.64, 4.48], [1.53, 9.37, 5.09], [6.63, 3.56, 7.96], [1.42, 3.59, 1.03], [0.25, 6.67, 10.1], [9.32, 2.84, 5.65]]}}, "density": {"method": "The volume that VASP's r²SCAN+rVV10 gave after the learned potential's quench.", "known_error": "It was 4% from the measured density (root mean square) in 45 oxide glasses and dense films.", "g_per_cm3": 6.0}, "thermal_conductivity": {"method": "Calculated by the harmonic theory of Allen and Feldman, in r²SCAN+rVV10 without spin, by our plane-wave PAW DFT code. That relaxed the cell's atoms again at its volume, to 0.003 eV/Å, and found its force constants by perturbation theory, at 500 eV and Γ. They were interpolated to 4×4×4 wavevectors, with the long-ranged forces of the Born charges. A mode's diffusivity sums its couplings to the others by the heat flux, and we gave that sum's delta function a Gaussian's standard deviation of 1 meV, which is four spacings of the lower half of the modes. The modes have Bose–Einstein statistics, and the structure is frozen at every temperature. Anharmonicity, the long free paths of sound waves, any electrons' heat and a film's interfaces are left out.", "known_error": "It usually reads low, and it failed its check on films. For about 55 bulk oxide glasses at room temperature, it gave a median 0.8 of the measured value, and 0.65 to 1.1 for eight in ten. About a quarter of those were measured as diffusivities, which we multiplied by our own heat capacities. For 19 oxide and nitride films the median was 0.8 too, but that range was 0.5 to 1.6, and it predicted the changes between one laboratory's films no better than assuming none. In–Zn and In–Ga–Zn oxides read 0.45 to 0.75, and no oxide of Hf or Zr could be checked. Other temperatures are nearly unchecked, and the cold values can be much lower still, as Si₃N₄'s was at 100 K.", "at_300_k_w_per_m_k": 0.768, "along_x_y_and_z_at_300_k_w_per_m_k": [0.759, 0.792, 0.754], "by_temperature_w_per_m_k": {"100 K": 0.455, "150 K": 0.585, "200 K": 0.67, "250 K": 0.728, "300 K": 0.768, "400 K": 0.817, "500 K": 0.843, "600 K": 0.859}}, "dielectric_response": {"method": "Perturbation theory in r²SCAN+rVV10 by our DFT code, on a shifted 2×2×2 mesh, with the ions' part from the harmonic modes at Γ. One soft mode can dominate that part in a cell.", "known_error": "These weren't themselves checked against measurements. In 356 oxide cells both constants were a median 2% above those of a method in VASP, whose static constant erred by about 25% against measured oxides. That one was 1.6 to 1.8 times too high for five of nine films with much La or Zr, and only 0.4 to 0.6 of the four highest measured constants, those of Nb₂O₅, SrTa₂O₆, LaLuO₃ and a bismuth borate.", "electronic_dielectric_constant": 4.18, "static_dielectric_constant": 13.8, "mean_born_charges_e": {"Ga": 2.93, "In": 3.19, "O": -2.06, "Zn": 2.13}}, "notes_on_the_results": {"remarks": ["1 of the 6 melts showed Bragg peaks at first, and ended amorphous only when cooled again, faster."]}, "run_times": ["r²SCAN+rVV10 relaxation, perturbation theory with a field and Allen–Feldman sums in our DFT code (98 atoms): 702 s on 16 vCPUs (AMD EPYC)."]}